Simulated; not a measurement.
{"series": "A molecule breaks one of a surface atom's bonds (the etchant: X₂; the proton's relay: none; the surface: Si(100)-(2×1), with one X on each dimer atom; the site: 1; the bond: to *Ge (a back bond); the atom's end groups: X; the atom's bonds to the solid: 3; the atom's replaced neighbours: 2 Ge)", "what_changes": "the halogen X", "about": "These values are gathered from the members' own records, and the series may have further members that aren't given here. A pair of members is compared in the methods that have both. The methods disagree on it if two put it in opposite orders, each by more than any stated margin, and it's otherwise too close to tell if one is within that margin. Signs are counted likewise. A percentage is null where the mean size is within the margin. Agreement between methods doesn't show that they're right.", "quantities": [{"quantity": "the adsorption energy, in eV", "methods_and_checks": ["Plane-wave PAW DFT on slabs in VASP 6.6.1, with no zero-point terms. A learned potential proposed the structures, r²SCAN+rVV10 converged them, and any other method is a single point on those. Where 17 saddles from the same search were set against experiments, mostly for small molecules on silicon and metals, r²SCAN+rVV10's energy from the gas was off by 0.38 eV on average (70% of their mean size), and too low in 16. Against seven measured activation energies of eliminations from silanes, halodisilanes and germanes in the gas, r²SCAN+rVV10 with zero-point terms was off by 0.18 eV on average (8%), and missed our mark on the changes between like reactions (0.28 eV off, or about 100% of their mean size). On those molecules ωB97M-V (7%) and CCSD(T) (5%) met our marks. The highest step of one atom's removal didn't predict the measured activation energies of eight whole etches of Si and SiO₂, and missed our mark. Three of those, all by halogens or their atoms, had a stage for which no path to a stable product was found, and the other five were off by 0.8 eV on average (about 80%). These checks, and any counts of repeated searches, are from calculations in our DFT code, another code. The quickest 26 of 28 steps that were searched afresh in both codes had the same sort of outcome, though in one a search found only a part of the path. Their r²SCAN+rVV10 barriers and other energies differed by a mean 0.018 eV (under 2%), and by at most 0.05 eV but for two reaction energies (0.13 and 0.28 eV), whose searches probably found different products. The other 2 weren't compared. RPBE has no dispersion term, so can put a state that dispersion binds, as it does a large adsorbed molecule, far too high. The methods' agreement is therefore also counted without it."], "members": [{"member": "F", "note": "Its own record lists a doubt. A search for the etchant's first reaction there has a record of its own.", "r²SCAN+rVV10": -0.19, "HSE06-D3(BJ)": 0.01, "rev-vdW-DF2": -0.11, "RPBE": 0.25}, {"member": "Cl", "note": "Its own record lists a doubt. A search for the etchant's first reaction there has a record of its own.", "r²SCAN+rVV10": -0.18, "HSE06-D3(BJ)": -0.19, "rev-vdW-DF2": -0.17, "RPBE": 0.1}], "agreement": {"margin": 0.03, "all methods but RPBE": {"on_each_member's_sign": {"agree": 1, "disagree": 0, "too_close_to_tell": 1}, "on_each_pair's_order": {"agree": 0, "disagree": 0, "too_close_to_tell": 1}}, "all methods": {"on_each_member's_sign": {"agree": 0, "disagree": 2}, "on_each_pair's_order": {"agree": 0, "disagree": 0, "too_close_to_tell": 1}}, "HSE06-D3(BJ) against r²SCAN+rVV10": {"on_each_member's_sign": {"agree": 1, "disagree": 0, "too_close_to_tell": 1}, "on_each_pair's_order": {"agree": 0, "disagree": 0, "too_close_to_tell": 1}, "mean_difference": 0.095, "mean_absolute_difference_as_percent_of_the_mean_size": 56.8, "mean_absolute_difference_in_changes_between_members_as_percent_of_their_mean_size": null}, "rev-vdW-DF2 against r²SCAN+rVV10": {"on_each_member's_sign": {"agree": 2, "disagree": 0}, "on_each_pair's_order": {"agree": 0, "disagree": 0, "too_close_to_tell": 1}, "mean_difference": 0.045, "mean_absolute_difference_as_percent_of_the_mean_size": 24.3, "mean_absolute_difference_in_changes_between_members_as_percent_of_their_mean_size": null}, "RPBE against r²SCAN+rVV10": {"on_each_member's_sign": {"agree": 0, "disagree": 2}, "on_each_pair's_order": {"agree": 0, "disagree": 0, "too_close_to_tell": 1}, "mean_difference": 0.36, "mean_absolute_difference_as_percent_of_the_mean_size": 194.6, "mean_absolute_difference_in_changes_between_members_as_percent_of_their_mean_size": null}}}, {"quantity": "the reaction energy, in eV", "methods_and_checks": ["Plane-wave PAW DFT on slabs in VASP 6.6.1, with no zero-point terms. A learned potential proposed the structures, r²SCAN+rVV10 converged them, and any other method is a single point on those. Where 17 saddles from the same search were set against experiments, mostly for small molecules on silicon and metals, r²SCAN+rVV10's energy from the gas was off by 0.38 eV on average (70% of their mean size), and too low in 16. Against seven measured activation energies of eliminations from silanes, halodisilanes and germanes in the gas, r²SCAN+rVV10 with zero-point terms was off by 0.18 eV on average (8%), and missed our mark on the changes between like reactions (0.28 eV off, or about 100% of their mean size). On those molecules ωB97M-V (7%) and CCSD(T) (5%) met our marks. The highest step of one atom's removal didn't predict the measured activation energies of eight whole etches of Si and SiO₂, and missed our mark. Three of those, all by halogens or their atoms, had a stage for which no path to a stable product was found, and the other five were off by 0.8 eV on average (about 80%). These checks, and any counts of repeated searches, are from calculations in our DFT code, another code. The quickest 26 of 28 steps that were searched afresh in both codes had the same sort of outcome, though in one a search found only a part of the path. Their r²SCAN+rVV10 barriers and other energies differed by a mean 0.018 eV (under 2%), and by at most 0.05 eV but for two reaction energies (0.13 and 0.28 eV), whose searches probably found different products. The other 2 weren't compared. RPBE has no dispersion term, so can put a state that dispersion binds, as it does a large adsorbed molecule, far too high. The methods' agreement is therefore also counted without it."], "members": [{"member": "F", "note": "Its own record lists a doubt. A search for the etchant's first reaction there has a record of its own.", "r²SCAN+rVV10": -6.56, "HSE06-D3(BJ)": -6.23, "rev-vdW-DF2": -6.18, "RPBE": -5.51}, {"member": "Cl", "note": "Its own record lists a doubt. A search for the etchant's first reaction there has a record of its own.", "r²SCAN+rVV10": -1.45, "HSE06-D3(BJ)": -1.31, "rev-vdW-DF2": -1.39, "RPBE": 0.02}], "agreement": {"margin": 0.03, "all methods but RPBE": {"on_each_member's_sign": {"agree": 2, "disagree": 0}, "on_each_pair's_order": {"agree": 1, "disagree": 0}}, "all methods": {"on_each_member's_sign": {"agree": 1, "disagree": 0, "too_close_to_tell": 1}, "on_each_pair's_order": {"agree": 1, "disagree": 0}}, "HSE06-D3(BJ) against r²SCAN+rVV10": {"on_each_member's_sign": {"agree": 2, "disagree": 0}, "on_each_pair's_order": {"agree": 1, "disagree": 0}, "mean_difference": 0.235, "mean_absolute_difference_as_percent_of_the_mean_size": 5.9, "mean_absolute_difference_in_changes_between_members_as_percent_of_their_mean_size": 3.7}, "rev-vdW-DF2 against r²SCAN+rVV10": {"on_each_member's_sign": {"agree": 2, "disagree": 0}, "on_each_pair's_order": {"agree": 1, "disagree": 0}, "mean_difference": 0.22, "mean_absolute_difference_as_percent_of_the_mean_size": 5.5, "mean_absolute_difference_in_changes_between_members_as_percent_of_their_mean_size": 6.3}, "RPBE against r²SCAN+rVV10": {"on_each_member's_sign": {"agree": 1, "disagree": 0, "too_close_to_tell": 1}, "on_each_pair's_order": {"agree": 1, "disagree": 0}, "mean_difference": 1.26, "mean_absolute_difference_as_percent_of_the_mean_size": 31.5, "mean_absolute_difference_in_changes_between_members_as_percent_of_their_mean_size": 8.2}}}]}